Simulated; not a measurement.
{"property": "XPS core-level shifts at a defect", "host": "β-Si₃N₄", "formula": "Si3N4", "space_group": "P6_3/m", "defect": "Hf on a site of Si next to O on a site of N", "symbol": "Hf_Si–O_N(-3)", "charge": -3, "series": ["Core-level shifts of Hf in β-Si₃N₄", "Core-level shifts of O in β-Si₃N₄", "Core-level shifts of the host's atoms around a guest on a site of Si next to O on a site of N in β-Si₃N₄"], "method": "Every value is calculated by DFT, and not measured, in the plane-wave PAW program VASP 6.6.1. The cell has 168 sites, on a lattice from r²SCAN in our DFT code, with one mean-value k-point, a cutoff of 410 eV and the PAW files Hf_sv_GW, N, O and Si_GW. The start is the lowest state of this charge in an earlier search of many sites, shapes and spins, in r²SCAN and HSE06. Its relaxation is in the meta-GGA r²SCAN, as a closed shell. That state's bonds, charges and core levels are used to choose at most three atoms, within 5.5 Å of the defect. On that structure, r²SCAN, the screened hybrid HSE06 and the GGA PBEsol give each one's binding energy as the difference of two total energies (ΔSCF), without and with a whole core hole. Its electron leaves the cell, the valence electrons relax, and the atoms and the other core electrons are held. The hole has no spin, and there is no spin–orbit coupling. Such an energy holds a constant of the PAW file, so only its shift is given, from a reference in the same supercell. Our own code aligns each cell with the perfect one by its far atoms' core levels, and takes out the potential of a charged defect's images, as Kumagai and Oba's point charges (Phys. Rev. B 89, 195205) in the crystal's calculated static permittivity. Bader charges are from critic2, with the smooth valence density summed in the whole density's basins, so they can differ from all-electron ones. The warm-ups start from neutral atoms' density, which in a charged cell draws a harmless warning from VASP's mixer (BRMIX).", "definitions": "A positive shift is to a higher binding energy. It's that between two peaks of one sample, with one Fermi level, in the limit of few defects. A defect that moves the Fermi level also moves all the peaks together, which isn't counted. A charged defect's own potential is counted, with no screening by free carriers or by a nearby defect of the other sign. The initial-state part is from the Kohn–Sham core level in the ground state, and the screening part is the rest, which is negative where the electrons screen the hole better than at the reference. The final state is the one that an SCF with a closed shell reached, and there are no satellites, widths or intensities. Few atoms lie beside a dilute defect, so a shift doesn't show that its peak could be seen. A small v is a vacancy.", "lab_check": "This method missed its lab check, whose mark was a mean miss of 25%. On 36 shifts of a host's atom with one or two known bonds changed, r²SCAN's mean miss was 0.63 eV, or 56% of the measured shifts' mean size (59% in HSE06 and 52% in PBEsol). Of the 34 that were measured at 0.3 eV or more, it gave 33 the right sign and 1 almost no shift, but it gave the smaller shift of Si–H in silicon the wrong sign. All are lines of O, C, Si, Ge or As, so no metal's line was checked, and none was measured at a lone defect in a bulk crystal. They are of the same bond at a surface, at an interface or in a film, where its strain, screening and charge differ. Our shift was too large in 13 of the 14 where our defect was charged (mostly O–H), and too small in 15 of the 22 where it was neutral. On 6 shifts between two forms of a guest, mostly in heavily doped or implanted samples, r²SCAN's mean miss was 2.55 eV (89%), with every sign right. Most of that miss is from two shifts in SiO₂ between forms of opposite charge, which it made about 2.5 times too large.", "known_error": "In our tests in r²SCAN, a cell about twice as large moved 35 shifts at 16 charged defects by a mean 0.02 eV (1.5% of their mean size) and at most 0.08, and 12 shifts at 6 neutral ones by a mean 0.04 eV (6%) and at most 0.15, at a deep defect in silicon. A cutoff of 600 eV with harder PAW files for the light elements moved 20 shifts by a mean 0.01 eV (0.7%). Like atoms' core levels in the perfect cells differ by up to 0.04 eV, and mostly by under 0.01, so a shift of under 0.1 eV means little. Searching 61 defects again, with three times the random moves, found a lower state at 7 of their 183 stable charges (4%).", "notes": ["In our tests on a few gas molecules, this PAW file for Hf, with its frozen core, made Hf 4f shifts from the HfO₂ molecule's line about 0.3 eV (19%) larger than all-electron ΔSCF's in PySCF.", "In our tests on a few gas molecules, the frozen core of this PAW file for Si made Si 2p shifts about 10% larger than all-electron ΔSCF's in PySCF with bonds to F or Cl, and about 20% with bonds to O."], "lines": [{"line": "Hf 4f", "atom": "Hf1", "which": "the defect's own Hf", "neighbours_in_r²SCAN": "1 O at 1.99 Å and 3 N at 2.08 to 2.22 Å", "Bader_charge_in_r²SCAN_e": 2.18, "against": "the line of Hf_Si(0) in the same crystal", "shift_eV": {"r²SCAN": -2.15, "HSE06": -2.18, "PBEsol": -2.04}, "agreement_between_methods": "The three methods agree on the sign. They span 0.14 eV, or 7% of their mean size.", "parts_in_r²SCAN_eV": {"initial_state": -1.99, "screening": -0.16}, "alignment_and_images_included_in_r²SCAN_eV": -1.25, "reference_sites_in_r²SCAN": [{"neighbours": "5 N at 1.98 to 2.85 Å", "Bader_charge_e": 2.3}]}, {"line": "O 1s", "atom": "O2", "which": "the defect's own O", "neighbours_in_r²SCAN": "1 Si at 1.65 Å and 1 Hf at 1.99 Å", "Bader_charge_in_r²SCAN_e": -1.47, "against": "the line of O_N(+1) in the same crystal", "shift_eV": {"r²SCAN": -5.99, "HSE06": -6.01, "PBEsol": -5.69}, "agreement_between_methods": "The three methods agree on the sign. They span 0.32 eV, or 5% of their mean size.", "parts_in_r²SCAN_eV": {"initial_state": -5.58, "screening": -0.41}, "alignment_and_images_included_in_r²SCAN_eV": -1.6, "reference_sites_in_r²SCAN": [{"neighbours": "3 Si at 1.80 Å", "Bader_charge_e": -1.69}]}, {"line": "Si 2p", "atom": "Si3", "which": "the Si whose bonds the defect changes most, or one of several such, which is on or near a site of its own, 1.6 Å from the nearest part of the defect", "neighbours_in_r²SCAN": "1 O at 1.65 Å and 3 N at 1.75 Å", "Bader_charge_in_r²SCAN_e": 3.08, "against": "the line of Si in the perfect crystal", "shift_eV": {"r²SCAN": -1.72, "HSE06": -1.72, "PBEsol": -1.68}, "agreement_between_methods": "The three methods agree on the sign. They span 0.04 eV, or 2% of their mean size.", "parts_in_r²SCAN_eV": {"initial_state": -1.65, "screening": -0.07}, "alignment_and_images_included_in_r²SCAN_eV": -1.14, "reference_sites_in_r²SCAN": [{"neighbours": "4 N at 1.73 to 1.74 Å", "Bader_charge_e": 3.08}]}], "structure_in_r²SCAN": {"shape": "One Hf lies 0.55 Å from a 4-fold site of Si, with 1 O at 1.99 Å, 3 N at 2.08 to 2.22 Å and 2 Si at 2.66 to 2.67 Å. One O lies between the sites, with 1 Si at 1.65 Å and 1 Hf at 1.99 Å. A 3-fold site of N is empty, 1.38 Å from the Hf and 2.07 Å from the O. Those two atoms are 1.99 Å apart. Of the host's other atoms, these have drawn apart: Si–N from 1.73 to 2.56 Å. The empty site of N is of kind 1 of 2, which has 3 Si at 1.73 to 1.74 Å in the perfect crystal.", "largest_force_eV_per_Å": 0.03, "triplet_above_the_closed_shell_at_this_structure_and_k_point_eV": 2.38, "nearest_and_most_shifted_atoms": {"columns": "atom, x, y and z (Å from the defect's middle), Bader charge (e), and initial-state shift (eV; Hf 4f, N 1s, O 1s and Si 2p) from its own site in the perfect crystal, or for one of the defect's own atoms from its reference", "rows": ["Hf1 0.905 0.126 0.000 +2.18 -1.99", "O2 -0.957 0.840 -0.001 -1.47 -5.58", "Si3 -2.403 0.047 0.000 +3.08 -1.65", "Si4 -0.579 -1.468 -1.535 +1.84 -2.71", "Si5 -0.579 -1.468 1.539 +1.83 -2.71", "N6 1.476 1.126 1.727 -2.18 -2.31", "N7 1.480 1.125 -1.725 -2.18 -2.30", "N8 2.801 -1.037 -0.005 -2.21 -2.13", "N9 -3.429 1.466 -0.001 -2.31 -1.46", "N10 -2.250 -0.807 -1.520 -2.31 -1.80", "N11 -2.250 -0.806 1.520 -2.31 -1.80", "N12 0.486 3.201 0.004 -2.30 -1.01", "N13 -0.924 -3.209 -1.512 -2.32 -1.36", "N14 -0.924 -3.209 1.515 -2.32 -1.36", "Si15 -1.143 3.838 0.001 +3.07 -0.90", "Si16 1.452 0.063 3.015 +3.09 -1.70", "N17 0.106 -1.004 -3.110 -2.34 -1.85", "N18 0.104 -1.003 3.114 -2.34 -1.87", "N19 -4.744 -0.994 0.011 -2.21 -2.84"]}, "references": {"Hf_Si(0)": "One Hf lies on a 4-fold site of Si, with 5 N at 1.98 to 2.85 Å.", "O_N(+1)": "One O lies on a 3-fold site of N, with 3 Si at 1.80 Å. The site of N that holds O is of kind 2 of 2, which has 3 Si at 1.73 Å in the perfect crystal."}, "primitive_cell_Å": ["0.0000 0.0000 -2.9061", "3.8027 -6.5865 0.0000", "-7.6055 0.0000 0.0000"], "supercell_matrix": [[0, 2, 1], [0, 1, -1], [-4, -1, 0]], "nearest_image_Å": 13.2}, "run_times": ["r²SCAN relaxation in VASP, with core levels and a triplet's single point, 3 runs (168 atoms): 580 to 621 s each on 16 vCPUs (AMD EPYC).", "r²SCAN relaxation of the perfect cell in VASP, with core levels and Bader charges (168 atoms): 447 s on 16 vCPUs (AMD EPYC).", "r²SCAN single point in VASP, and its Bader charges in critic2, 4 runs (168 atoms): 260 to 331 s each on 16 vCPUs (AMD EPYC).", "r²SCAN single points without a core hole and with each, in VASP, from a semilocal warm-up, 5 runs (168 atoms): 317 to 936 s each on 16 vCPUs (AMD EPYC, Intel Xeon).", "HSE06 single point without a core hole, in VASP, from a semilocal warm-up, 4 runs (168 atoms): 684 to 4,752 s each on 16 vCPUs (AMD EPYC, Intel Xeon).", "HSE06 single point with a core hole, in VASP, from a semilocal warm-up, 8 runs (168 atoms): 758 to 5,826 s each on 16 vCPUs (AMD EPYC, Intel Xeon).", "PBEsol single points without a core hole and with each, in VASP, from a semilocal warm-up, 5 runs (168 atoms): 148 to 571 s each on 16 vCPUs (AMD EPYC, Intel Xeon).", "PBEsol single point without a core hole, in VASP, from a semilocal warm-up (168 atoms): 168 s on 16 vCPUs (AMD EPYC)."]}